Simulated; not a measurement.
{"formula": "NdPtAl", "space_group": "Pnma", "property": "electric field gradients and quadrupole couplings", "method": {"name": "r²SCAN", "program": "our DFT code", "known_error": "These runs use's own PAW data, which differ from the ground state's."}, "notes": ["The gradients are for atoms at rest. Vzz is the tensor's principal value of largest size. A coupling is the size of eQVzz/h, for the isotope's tabulated quadrupole moment Q (Stone, IAEA, INDC(NDS)-0833, 2021).", "Spin–orbit coupling is left out, which can move the gradients at and beside Pt. In our tests it moved some heavy elements' by next to nothing, and Bi's in Bi₂Se₃ by over half.", "We haven't compared a gradient at Pt with measurement, so the known error doesn't cover it.", "In our tests on five metals of lanthanides with 4f in the core, each relaxed in both codes, our DFT code's and VASP's gradients at atoms other than the lanthanide and Pt differed by up to a quarter, and small ones and their asymmetries by more.", "Any hyperfine field from the 4f moments of Nd is left out.", "The remaining notes are on the crystal's structure and ground state.", "Nd is calculated as trivalent, with its 4f electrons held in the core, so their moment and levels are left out. Its PAW file is pslibrary's, regenerated with an added f projector that was set by agreement with VASP.", "The ground state's values with spin–orbit coupling are our DFT code's without it, plus the changes that VASP finds in r²SCAN, since our DFT code can't add it with our PAW files that hold 4f electrons in the core."], "caution": "Some of these results are doubtful; see the notes after them.", "structure": {"cell": {"a": 7.159, "b": 4.493, "c": 7.804}, "sites": [["Nd", "4c", 0.0305, 0.25, 0.1809], ["Pt", "4c", 0.2831, 0.25, 0.8869], ["Al", "4c", 0.1427, 0.25, 0.5664]], "relaxed_in": "r²SCAN", "starting_structure": "a calculated one from the Materials Project"}, "values": {"sites": {"Nd": {"Vzz_1e21_V_per_m2": null}, "Pt": {"Vzz_1e21_V_per_m2": 32.5, "asymmetry": 0.26, "Vzz_axis": "at 50° to its shortest bond (to Al)"}, "Al": {"Vzz_1e21_V_per_m2": -1.06, "asymmetry": 0.08, "isotope": "27Al", "quadrupole_coupling_size_MHz": 3.76, "highest_NQR_line_MHz": 1.13}}}, "ground_state": {"method": "r²SCAN", "program": "our DFT code", "energy_above_hull_meV_per_atom": 0, "magnetic_order_without_4f_moments": "none"}, "notes_on_the_results": {"notes": ["In 10²¹ V/m², Vzz comes out as +10.1 (asymmetry 0.01) at Nd. That isn't given as a value, since the 4f electrons are frozen as a round shell, which leaves out their own gradient.", "By Löwdin's projections in our DFT code, Pt's d orbitals hold 8.99 electrons, and dxy + dx²−y² − (dxz + dyz)/2 − dz² is −0.01, with z along the axis of Vzz. These counts move charge from anions to cations, so they compare only between sites with like neighbours, and to about 0.03 electron. A positive imbalance makes Vzz more positive, but uneven p orbitals, which aren't counted, often outweigh it.", "The gradient at Pt is what is left of large parts that cancel.", "At Al, a coarser mesh of k-points may change the gradient by up to a quarter, or by 0.04 × 10²¹ V/m² where it is small.", "The remaining notes are on the crystal's structure and ground state.", "Learned potentials relaxed some other structures of this formula and put them higher, and DFT didn't calculate them, so one may still be lower."]}, "run_times": {"this_property": ["Our DFT code, r²SCAN single point with electric field gradients (12 atoms, 720 k-points): 69 s on 4 vCPUs (Intel Xeon).", "Our DFT code, r²SCAN single point with electric field gradients on a coarser k-mesh as a check (12 atoms, 360 k-points): 55 s on 4 vCPUs (Intel Xeon).", "Our DFT code, r²SCAN single point (12 atoms, 360 k-points): 14 s on 16 vCPUs (AMD EPYC).", "Together these used 12 vCPU-minutes."]}}